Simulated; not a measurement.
{"material": "amorphous Zr₆₀Ta₂₃Ge₁₇ oxide", "nominal_atomic_percent": {"Ge": 5.46, "O": 67.9, "Ta": 7.38, "Zr": 19.26}, "how_its_cells_were_made": "The learned potential PET-MAD-S 1.6 cooled 6 melts of about 99 atoms (starting temperature 3300 to 4200 K) at 73 to 260 K/ps, with its pressure corrected to DFT's, to 45% of their starting temperature, and then to 300 K in a few ps. VASP, in r²SCAN+rVV10 without spin, then relaxed each glass's atoms and volume at 0 K. Springs kept the hot anions from pairing. So fast a quench leaves more disorder than a real glass has, and the composition may really crystallise or unmix.", "cell": "Number 6 of 6. One cell's values scatter about the glass's.", "atoms_in_the_cell": {"Ge": 5, "O": 68, "Ta": 8, "Zr": 19}, "structure": {"method": "A learned potential's quench, last relaxed in r²SCAN+rVV10 by our DFT code.", "cubic_cell_side_angstrom": 10.994, "positions_angstrom": {"Ge": [[3.75, 3.99, 7.89], [7.74, 6.08, 4.64], [2.31, 4.39, 2.54], [3.98, 4.31, 0.04], [2.14, 1.52, 3.76]], "O": [[0.97, 4.5, 9.05], [0.61, 1.07, 3.11], [10.83, 6.43, 10.73], [4.52, 0.87, 6.79], [7.29, 7.78, 4.17], [10.17, 8.88, 2.77], [3.5, 5.23, 3.45], [1.58, 0.63, 9.08], [6.55, 5.68, 5.99], [6.71, 2.78, 6.16], [4.81, 5.98, 0.43], [8.02, 2.3, 0.55], [2.96, 9.69, 8.32], [9.36, 0.67, 9.39], [5.73, 0.6, 1.22], [2.43, 4.95, 0.83], [10.19, 9.7, 8.16], [5.7, 8.5, 10.15], [2.88, 9.88, 5.9], [8.54, 8.12, 9.08], [8.83, 8.04, 0.54], [7.64, 2.44, 8.64], [7.87, 5.24, 0.58], [0.42, 4.71, 6.03], [3.58, 7.6, 5.19], [5.28, 1.14, 9.54], [9.28, 6.52, 5.54], [6.45, 10.18, 8.44], [4.04, 10.16, 0.11], [0.3, 9.48, 10.9], [0.83, 8.12, 6.25], [5.37, 3.46, 8.19], [10.78, 2.63, 10.89], [7.73, 1.57, 3.58], [2.62, 2.69, 7.95], [9.68, 9.31, 5.33], [7.56, 10.41, 10.97], [1.91, 7.21, 8.36], [5.61, 10.03, 4.85], [8.92, 6.37, 2.99], [7.91, 0.4, 6.38], [1.95, 0.32, 0.76], [3.2, 2.65, 10.82], [7.74, 9.86, 2.91], [0.69, 4.21, 3.03], [2.43, 1.93, 5.36], [9.87, 1.9, 5.55], [2.64, 7.9, 10.89], [4.16, 8.43, 2.57], [8.89, 4.02, 6.74], [1.57, 9.55, 3.51], [3.52, 4.97, 9.41], [0.68, 0.17, 6.49], [4.6, 7.66, 7.52], [9.61, 0.09, 1.18], [2.87, 2.69, 2.53], [6.28, 5.39, 3.5], [7.04, 6.07, 8.82], [10.66, 2.51, 8.18], [6.51, 7.35, 1.61], [9.07, 4.34, 9.34], [7.62, 8.45, 6.69], [0.6, 6.84, 3.84], [8.57, 4.28, 4.25], [3.69, 4.98, 6.47], [5.29, 3.74, 1.09], [3.47, 0.41, 3.13], [10.08, 6.28, 8.13]], "Ta": [[8.24, 2.57, 5.09], [6.36, 5.42, 1.57], [2.83, 8.24, 7.03], [0.3, 8.56, 4.44], [10.56, 4.45, 7.64], [9.07, 2.48, 10.04], [5.83, 10.52, 10.24], [8.35, 8.08, 2.36]], "Zr": [[4.49, 7.99, 0.74], [7.19, 4.31, 7.79], [3.81, 1.16, 1.2], [4.6, 5.88, 4.99], [1.63, 6.24, 10.06], [10.51, 5.24, 4.27], [9.64, 8.04, 7.12], [10.01, 0.65, 7.24], [1.36, 2.51, 9.71], [3.84, 9.57, 4.15], [8.94, 6.34, 10.12], [2.54, 0.68, 7.07], [7.52, 9.76, 5.08], [0.34, 10.51, 1.89], [2.12, 9.91, 10.17], [7.73, 0.69, 1.77], [9.4, 9.75, 10.15], [6.42, 7.97, 8.27], [6.19, 1.21, 7.6]]}}, "density": {"method": "The volume that VASP's r²SCAN+rVV10 gave after the learned potential's quench.", "known_error": "It was 4% from the measured density (root mean square) in 45 oxide glasses and dense films.", "g_per_cm3": 5.79}, "thermal_conductivity": {"method": "Calculated by the harmonic theory of Allen and Feldman, in r²SCAN+rVV10 without spin, by our plane-wave PAW DFT code. That relaxed the cell's atoms again at its volume, to 0.003 eV/Å, and found its force constants by perturbation theory, at 500 eV and Γ. They were interpolated to 4×4×4 wavevectors, with the long-ranged forces of the Born charges. A mode's diffusivity sums its couplings to the others by the heat flux, and we gave that sum's delta function a Gaussian's standard deviation of 1.1 meV, which is four spacings of the lower half of the modes. The modes have Bose–Einstein statistics, and the structure is frozen at every temperature. Anharmonicity, the long free paths of sound waves, any electrons' heat and a film's interfaces are left out.", "known_error": "It usually reads low, and it failed its check on films. For about 55 bulk oxide glasses at room temperature, it gave a median 0.8 of the measured value, and 0.65 to 1.1 for eight in ten. About a quarter of those were measured as diffusivities, which we multiplied by our own heat capacities. For 19 oxide and nitride films the median was 0.8 too, but that range was 0.5 to 1.6, and it predicted the changes between one laboratory's films no better than assuming none. In–Zn and In–Ga–Zn oxides read 0.45 to 0.75, and no oxide of Hf or Zr could be checked. Other temperatures are nearly unchecked, and the cold values can be much lower still, as Si₃N₄'s was at 100 K.", "cautions": ["Some of these results are doubtful; see the notes after them."], "at_300_k_w_per_m_k": 0.821, "along_x_y_and_z_at_300_k_w_per_m_k": [0.833, 0.766, 0.863], "by_temperature_w_per_m_k": {"100 K": 0.408, "150 K": 0.567, "200 K": 0.68, "250 K": 0.761, "300 K": 0.821, "400 K": 0.897, "500 K": 0.94, "600 K": 0.967}, "notes_on_the_results": {"cautions": ["In this cell, the Bragg reflections are near or over our limit for a glass, so there may be some crystalline order."]}}, "dielectric_response": {"method": "Perturbation theory in r²SCAN+rVV10 by our DFT code, on a shifted 2×2×2 mesh, with the ions' part from the harmonic modes at Γ. One soft mode can dominate that part in a cell.", "known_error": "These weren't themselves checked against measurements. In 356 oxide cells both constants were a median 2% above those of a method in VASP, whose static constant erred by about 25% against measured oxides. That one was 1.6 to 1.8 times too high for five of nine films with much La or Zr, and only 0.4 to 0.6 of the four highest measured constants, those of Nb₂O₅, SrTa₂O₆, LaLuO₃ and a bismuth borate.", "electronic_dielectric_constant": 4.19, "static_dielectric_constant": 17.0, "mean_born_charges_e": {"Ge": 3.88, "O": -2.42, "Ta": 5.58, "Zr": 5.28}}, "notes_on_the_results": {"remarks": ["1 of the 6 melts showed Bragg peaks at first, and ended amorphous only when cooled again, faster."]}, "run_times": ["r²SCAN+rVV10 relaxation, perturbation theory with a field and Allen–Feldman sums in our DFT code (100 atoms): 573 s on 16 vCPUs (AMD EPYC)."]}